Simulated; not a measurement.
{"formula": "Zr3TiZn4", "space_group": "P4/mmm", "property": "plasma frequency and Fermi velocity", "method": {"name": "r²SCAN", "program": "The DFT code and BoltzTraP2 26.3.1", "known_error": "In our tests on 28 metals, its plasma frequencies missed the measured ones by 13% in the median and were mostly too high, most of all in the magnets Fe and FeSn, at 1.7 and 2.6 times the measured."}, "notes": ["BoltzTraP2 interpolated the bands from 16820 irreducible k-points. The sums over the Fermi surface are at 300 K, without spin–orbit coupling. The plasma frequency is Drude's, unscreened. All electrons are taken to have one mean free path λ, which isn't calculated. Correlations that make electrons heavier are left out.", "These are the figures of the magnetic order that is given, and can change much with that order."], "caution": "The crystal's structure or ground state is in some doubt; see the notes after the results.", "values": {"plasma_frequency_eV": 1.6, "rms_fermi_velocity_1e5_m_per_s": 3.1, "resistivity_times_mean_free_path_1e-16_ohm_m2": 62.5, "lowest_plasma_frequency_eV": 1.36, "highest_plasma_frequency_eV": 1.71, "resistivity_times_mean_free_path_along_best_axis_1e-16_ohm_m2": 56.1, "resistivity_times_mean_free_path_along_worst_axis_1e-16_ohm_m2": 81.0}, "structure": {"cell": {"a": 3.271, "c": 13.136}, "sites": [["Zr", "1a", 0, 0, 0], ["Zr", "2g", 0, 0, 0.258], ["Ti", "1b", 0, 0, 0.5], ["Zn", "2h", 0.5, 0.5, 0.129], ["Zn", "2h", 0.5, 0.5, 0.3909]], "relaxed_in": "r²SCAN", "starting_structure": "a calculated one from the Alexandria database"}, "ground_state": {"method": "r²SCAN", "program": "dft", "energy_above_hull_meV_per_atom": 14, "magnetic_order": "antiferromagnetic", "kind_of_order_is_decided_in_this_method": false}, "notes_on_the_results": {"notes": ["The plasma frequency is 1.71 eV in the ab plane and 1.36 along c, with a root mean square of 1.60. On their own k-mesh, these sums have 0.18 states per eV and atom at the Fermi level.", "The resistivity times λ is 56.1 × 10⁻¹⁶ Ω m² in the ab plane and 81.0 along c, with a harmonic mean of 62.5.", "The remaining notes are on the crystal's structure and ground state.", "The magnetic order is undecided, since the lowest states are too close to rank with confidence. Only some starts reach its moments, and DFT often gives such a metal moments that the real one lacks, so this one's may not be real."]}, "run_times": {"this_property": ["r²SCAN single point with band energies, 46 runs (16 atoms, 392 k-points, spin-polarised): from 60 s (bands at 147 k-points) to 2.9 min (bands at 731 k-points) on 16 vCPUs (AMD EPYC), summing to 91 min.", "BoltzTraP2, band interpolation and Boltzmann transport, 5 runs (16 atoms, 20 bands): from 4 s (63 irreducible k-points) to 39 s (2,210 irreducible k-points) on 4 vCPUs (AMD EPYC), summing to 61 s.", "BoltzTraP2, band interpolation and Boltzmann transport, 2 runs (16 atoms, 20 bands): 2.1 min (5,992 irreducible k-points) and 17 min (16,820 irreducible k-points) on 32 vCPUs (Intel Xeon).", "Together these used 35 vCPU-hours."]}}